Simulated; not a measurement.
{"formula": "Cs3Pb2CuF9", "space_group": "C2/m", "property": "magnetic ground state among collinear orders", "method": {"name": "r²SCAN", "program": "dft", "known_error": "On insulators without a U in our tests, it told rightly whether a magnet has a net moment or is an antiferromagnet in 124 of 135, missed measured ordered moments by 0.4 μB on average, and gave an order to 9 of 22 that really have none. Its competing phases and elements may have used any of our builds. Put on one zero, their energies agreed within 0.13 meV per atom in nine of ten, but about one magnetic run in fifty ended in another state."}, "notes": ["The moments are spins alone, and a site's is that within a sphere whose radius is about 0.4 of its atom's shortest bond.", "A label such as F3 counts that element's sites, in the structure's order.", "The values with spin–orbit coupling rest on a further run, with no atom moved and the spins started along c. All the others leave it out."], "caution": "Some of these results are doubtful; see the notes after them.", "structure": {"cell": {"a": 11.178, "b": 6.535, "c": 7.977, "beta": 91.45}, "sites": [["Cs", "2a", 0, 0, 0], ["Cs", "4i", 0.3341, 0, 0.3382], ["Pb", "4i", 0.3325, 0, 0.8127], ["Cu", "2c", 0, 0, 0.5], ["F", "2b", 0, 0.5, 0], ["F", "4e", 0.25, 0.25, 0], ["F", "4i", 0.1422, 0, 0.6334], ["F", "8j", 0.0728, 0.2314, 0.3433]], "relaxed_in": "r²SCAN", "starting_structure": "a calculated one from the Alexandria database"}, "values": {"magnetic_order": "antiferromagnetic", "kind_of_order_is_decided_in_this_method": true, "net_moment_μB_per_formula_unit": 0.0, "site_moments_μB": {"Cu": [0.76, -0.76], "F3": [0.06, -0.06]}, "with_spin_orbit": {"sizes_of_spin_moments_μB": {"Cu": 0.75}}, "without_it_on_the_same_k_points": {"sizes_of_spin_moments_μB": {"Cu": 0.76}}, "list_of_orders_from_another_structure_or_filling": [{"order": "spins opposed in 2/3 of the Cu–Cu pairs at 6.48 Å and all at 7.95 Å", "energy_meV_per_magnetic_atom": -53}, {"order": "the ground state's order (spins opposed in 2/3 of the Cu–Cu pairs at 6.48 Å and none at 7.95 Å)", "energy_meV_per_magnetic_atom": -53}, {"order": "parallel spins", "energy_meV_per_magnetic_atom": 0}, {"order": "spins opposed in none of the Cu–Cu pairs at 6.48 Å and all at 7.95 Å", "energy_meV_per_magnetic_atom": 4.0}]}, "ground_state": {"method": "r²SCAN", "program": "dft", "energy_above_hull_meV_per_atom": 21}, "notes_on_the_results": {"notes": ["By their coarse meshes of k-points, the list's energies can be several meV off.", "The crystal's relaxation began in space group P-3m1 with 15 atoms in the primitive cell, and didn't keep that symmetry.", "Spins are opposed in all of the Cu–Cu pairs at 6.47 Å and in none at 6.54 Å. The spins form alternating (100) layers, 5.6 Å apart. With its spins parallel, the net moment is 1.00 μB per formula unit, which counts the spin outside the spheres too.", "This is the lowest state found from seven collinear starts. The list's distances and energies, per Cu, are from rougher runs with fewer k-points, on the structure to which parallel spins first relaxed. With the two compared states relaxed and with the full k-points, this state lies 2.3 meV per Cu below parallel spins. The order that is lowest in the list has no final run to set against this one, so the pattern of the opposed spins is in doubt. The list leaves out the state without moments, which lies at +310. In the list, the states at 0 and +4.0 are metals.", "The starting structure's symmetry leaves electrons in a partly filled degenerate level, which this order's lower symmetry splits. Parallel spins weren't found with the same distortion, so the small difference between the two may hold more than a coupling of the spins.", "The list is from before parallel spins gained 237 meV per Cu, so its differences hold much of that gain, and aren't couplings of the spins.", "Without a U, the gap in r²SCAN of a compound with moments on an open d shell can be several times too narrow."]}}